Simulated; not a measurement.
{"formula": "KTl2CeBr6", "space_group": "P2_1/c", "property": "orbital make-up of the electronic states", "method": {"name": "r²SCAN+U (U = 1 eV on Ce), with Löwdin's projections of the states", "program": "dft", "known_error": "We haven't tested it with a U on an f shell, and without a U another choice of orbitals often changes a share by 10 to 60% of itself, and typically moves a centre by 0.1 eV, or by 0.3 for an early metal's d and 0.7 for a metal's p."}, "notes": ["The DFT code projects the states on free atoms' orbitals, made orthogonal by Löwdin's method, and our own script averages over energy, so counts and shares are approximate.", "A shell's centre is the mean energy of the middle 80% of its filled states, over all its element's atoms, and its marks are the means around their 10% and 90% points. Its count includes its share of the bonds, so a formally empty shell has one too.", "Energies are from the valence-band top, and states are counted down to −12 eV, or −17 for K 3p, Tl 6s, Tl 6p, Ce 5d and Br 4p. A shell may have gaps between its marks, so its centre is a mean and needn't be a level. Weight in a distant band can pull a mark far out, and the centre too.", "The U lowers the filled states of the shell that it acts on and raises the empty ones, so these figures depend on its size.", "The shares of the highest filled and the lowest empty state are means over any states that are degenerate with them. Those within 0.3 eV can differ, since a flatter band nearby can outweigh that state.", "The rest of the states lies in shells that aren't named, such as most elements' outer s, or in no orbital, as between the atoms. Most metals' empty p shells aren't projected on, so their neighbours' counts and shares take in part of that weight.", "The d shell of Ce is wide enough to take in part of the neighbours' states, so its weight in the filled states can be too high.", "These states are calculated without spin–orbit coupling, which would split Br 4p, Ce 4f and Tl 6p.", "The remaining notes are on the crystal's structure and ground state.", "In our tests on UO₂, CeO₂ and CeF₃, the gap in r²SCAN+U was about 1 to 3 eV too narrow (against the measured gaps in Chen and Kaltsoyannis, J. Phys. Chem. C 126, 11426, 2022; Lukens et al., Chemical Science, 2023; and Itoh et al., Journal of Luminescence, 2009).", "r²SCAN+U can choose the wrong magnetic order, or give one to a crystal that really has none."], "caution": "The crystal's structure or ground state is in some doubt; see the notes after the results.", "structure": {"cell": {"a": 7.736, "b": 8.617, "c": 13.235, "beta": 121.77}, "sites": [["K", "2a", 0, 0, 0], ["Tl", "4e", 0.2005, 0.0859, 0.7348], ["Ce", "2d", 0.5, 0, 0.5], ["Br", "4e", 0.1366, 0.1691, 0.4506], ["Br", "4e", 0.2595, 0.7142, 0.4201], ["Br", "4e", 0.4063, 0.0627, 0.2593]], "relaxed_in": "r²SCAN+U (U = 1 eV on Ce)", "starting_structure": "a calculated one from the Alexandria database"}, "values": {"filled_shells": {"K 3p": {"electrons_per_atom": 6.0, "centre_eV": -13.09, "lower_mark_eV": -13.3, "upper_mark_eV": -13.1}, "Tl 6s": {"electrons_per_atom": 2.0, "centre_eV": -4.21, "lower_mark_eV": -5.1, "upper_mark_eV": -1.3}, "Tl 6p": {"electrons_per_atom": 0.7, "centre_eV": null, "lower_mark_eV": null, "upper_mark_eV": -1.9}, "Ce 5d": {"electrons_per_atom": 1.6, "centre_eV": null, "lower_mark_eV": null, "upper_mark_eV": -2.0}, "Ce 4f": {"electrons_per_atom": 1.2, "centre_eV": -0.17, "lower_mark_eV": -1.8, "upper_mark_eV": 0.0}, "Br 4p": {"electrons_per_atom": 5.4, "centre_eV": -2.25, "lower_mark_eV": -3.2, "upper_mark_eV": -1.5}}, "shares_within_0.3_eV_of_the_valence_band_top_percent": {"Ce 4f": 100}, "shares_within_0.3_eV_of_the_conduction_band_bottom_percent": {"Ce 4f": 96, "Br 4p": 3, "the rest": 1}, "shares_of_the_highest_filled_state_percent": {"Ce 4f": 100}, "shares_of_the_lowest_empty_state_percent": {"Ce 4f": 95, "Br 4p": 3, "Tl 6p": 1, "the rest": 1}, "other_spins_edge_below_the_valence_band_top_eV": 0.95, "other_spins_edge_above_the_conduction_band_bottom_eV": 0.84, "top_and_bottom_have_opposite_spins": false}, "ground_state": {"method": "r²SCAN+U", "program": "dft", "energy_above_hull_meV_per_atom": 22, "magnetic_order": "ferromagnetic", "kind_of_order_is_decided_in_this_method": false}, "notes_on_the_results": {"notes": ["Part of Tl 6p lies far down, among the s bands, which pull its lower mark down to −14.4 eV, and can pull its centre too, which comes out at −4.09 eV, so neither is given as a value.", "Part of Ce 5d lies far down, among the s bands, which pull its lower mark down to −14.0 eV, and can pull its centre too, which comes out at −3.89 eV, so neither is given as a value.", "The highest energy at which K 3p holds most of the states is −13.05 eV, and the next band begins 2.30 eV above that.", "The remaining notes are on the crystal's structure and ground state.", "The magnetic order is undecided, since the lowest states are too close to rank with confidence. The spins lie 7.7 Å or more apart and hardly couple, so they would be paramagnetic at all but the lowest temperatures.", "The electrons with a U may settle in several states, and this is the lowest that a search found in this cell."]}, "run_times": {"this_property": ["r²SCAN+U single point with density of states (20 atoms, 36 k-points, 245-point k-mesh for the density of states, spin-polarised): 4.8 min on 16 vCPUs (Intel Xeon)."]}}